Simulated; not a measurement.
{"formula": "Hf4CoAuP2", "space_group": "Pm", "property": "magnetic ground state among collinear orders", "method": {"name": "r²SCAN", "program": "dft", "known_error": "On metals of V to Ni other than oxides and halides in our tests, it told rightly whether a magnet has a net moment or is an antiferromagnet in 82 of 96, made strong magnets' net moments 14% too large on average, and gave moments to 13 of 22 that have no magnetic order. Its competing phases and elements may have used any of our builds. Put on one zero, their energies agreed within 0.13 meV per atom in nine of ten, but about one magnetic run in fifty ended in another state."}, "notes": ["The moments are spins alone, and a site's is that within a sphere whose radius is about 0.4 of its atom's shortest bond.", "A label such as Hf2 counts that element's sites, in the structure's order.", "The values with spin–orbit coupling rest on a further run, with no atom moved and the spins started along c. All the others leave it out.", "r²SCAN puts the magnetic metals Cr, Fe and Co too low in energy beside many of their compounds, so one that has been made can seem unstable, most of all where that element is among its competing phases.", "Plain r²SCAN's moments in the antiferromagnetic metals that we tested were about right where the measured ones are large, but 1 to 2 μB too high where those are about 2 μB or less. Plain r²SCAN also gives moments, small or large, to many metals that have no magnetic order."], "caution": "Some of these results are doubtful; see the notes after them.", "values": {"magnetic_order": "antiferromagnetic", "kind_of_order_is_decided_in_this_method": false, "net_moment_μB_per_formula_unit": 0.0, "site_moments_μB": {"Hf2": [0.03, -0.03], "Co": [0.38, -0.38]}, "with_spin_orbit": {"sizes_of_spin_moments_μB": {"Co": 0.3}}, "without_it_on_the_same_k_points": {"sizes_of_spin_moments_μB": {"Co": 0.31}}, "list_of_orders": [{"order": "the ground state's order (spins opposed in all of the Co–Co pairs at 3.62 Å and none at 7.69 Å)", "energy_meV_per_magnetic_atom": -0.7}, {"order": "no moments", "energy_meV_per_magnetic_atom": 0}]}, "structure": {"cell": {"a": 5.244, "b": 3.617, "c": 7.69, "beta": 109.39}, "sites": [["Hf", "1a", 0, 0, 0], ["Hf", "1a", 0.494, 0, 0.4522], ["Hf", "1b", 0.0562, 0.5, 0.6045], ["Hf", "1b", 0.5645, 0.5, 0.1331], ["Co", "1a", 0.9226, 0, 0.3482], ["Au", "1b", 0.6463, 0.5, 0.7542], ["P", "1a", 0.3839, 0, 0.8582], ["P", "1b", 0.1348, 0.5, 0.2623]], "relaxed_in": "r²SCAN", "starting_structure": "a calculated one from the Open Quantum Materials Database"}, "ground_state": {"method": "r²SCAN", "program": "dft", "energy_above_hull_meV_per_atom": 89}, "notes_on_the_results": {"notes": ["By their coarse meshes of k-points, the list's energies can be several meV off.", "The magnetic order is undecided, since the lowest states are too close to rank with confidence. The values are for one of them. Spins are opposed in all of the Co–Co pairs at 3.62 Å. The spins form alternating (110) layers, 2.9 Å apart. DFT often gives a metal weak moments that the real one lacks, so this one's may not be real.", "This is the lowest state found from ten collinear starts. The list's distances and energies, per Co, are from rougher runs with fewer k-points, on the structure relaxed from parallel spins. With the two compared states relaxed and with the full k-points, this state lies 0.5 meV per Co below the state without moments."]}}